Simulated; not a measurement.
{"formula": "Rb2SrSn2Te4", "space_group": "C2/m", "property": "refractive index and optical absorption", "method": {"name": "r²SCAN+rVV10 by independent particles, moved to HSE06's gap, without excitons, local fields, phonons or spin–orbit coupling", "program": "dft", "known_error": "In our tests on 54 crystals with direct gaps over 1.2 eV, it missed the refractive index measured below the gap by 3% on average, while Abbe numbers were about a quarter too high, and absorption near the edge was often only half the measured."}, "notes": ["If p, d or f levels of Te form a band edge, spin–orbit coupling mixes them, which can brighten a weak or forbidden transition, though not one that parity forbids, and can shrink the spread between polarisations.", "The onsets share the error of HSE06's gap. In our tests on 150 semiconductors to which it gave 1 to 4 eV, HSE06 missed the measured gap by 0.3 eV on average, and was up to about 1 eV too narrow in ionic ones.", "The remaining notes are on the crystal's structure and ground state.", "Without spin–orbit coupling, a narrow gap in r²SCAN+rVV10 of a compound of Sb, Te, Hg or Tl can be too wide as well as too narrow."], "caution": "Some of these results are doubtful; see the notes after them.", "structure": {"cell": {"a": 18.611, "b": 4.457, "c": 9.329, "beta": 118.39}, "sites": [["Rb", "4i", 0.1145, 0, 0.5457], ["Sr", "2a", 0, 0, 0], ["Sn", "4i", 0.2962, 0, 0.946], ["Te", "4i", 0.197, 0, 0.2618], ["Te", "4i", 0.4568, 0, 0.2148]], "relaxed_in": "r²SCAN+rVV10", "starting_structure": "a calculated one from the Alexandria database"}, "values": {"refractive_index_at_long_wavelengths": 2.94, "electronic_permittivity": 8.65, "refractive_index_at_589_nm": 2.85, "refractive_index_at_589_nm_by_polarisation": {"along b": 3.17, "nearly perpendicular to the bc plane": 2.94, "at 3° from c": 3.17}, "birefringence_at_long_wavelengths": 0.727, "birefringence_at_589_nm": 0.229, "abbe_number": null, "onset_of_direct_absorption_at_1_per_μm_eV": 1.3, "onset_above_band_gap_eV": 0.22, "onset_of_direct_absorption_at_10_per_μm_eV": 1.66, "direct_absorption_at_589_nm_per_μm": 26, "efficiency_of_an_ideal_solar_cell_0.5_μm_thick_by_direct_absorption_percent": 27.2}, "ground_state": {"method": "r²SCAN+rVV10", "program": "dft", "energy_above_hull_meV_per_atom": 7, "magnetic_order": "none"}, "notes_on_the_results": {"notes": ["Every transition is moved up by 0.21 eV, which makes the least direct gap 1.11 eV, as in HSE06. The band gap in HSE06 is 1.08 eV, and without phonons nothing is absorbed between the two.", "The transition across r²SCAN+rVV10's least direct gap, at Γ, is weak: its Kane energy 2|p|²/m is 0.60 eV, as a mean over polarisations. The first transition at that point whose mean Kane energy is 1 eV or more lies 0.91 eV higher.", "Some polarisation reaches 1 per μm at 1.13 eV, and at 2.14 eV all of them do, a spread of 1.00 eV. The first polarisation lies at 20° from c and the last at 59° from a, 80° apart.", "Up to 8 eV, the mean ε₂, smoothed by 0.1 eV, has peaks of 8.9 at 1.9 eV, 10 at 3.9 eV, 9.1 at 4.6 eV and 6.4 at 6.1 eV.", "Light of 589 nm lies above the direct gap, so the index there is the real part of a complex one, which we haven't tested and which can change fast with the wavelength. The mean index doesn't rise from 656 nm to 486, where it is 3.10 and 3.02, so it has no Abbe number.", "Sunlight (AM1.5G) offers 44.5 mA/cm² above the band gap of 1.08 eV, of which a film 500 nm thick on a mirror, with no reflection at its front, absorbs 37.6. With only the radiative loss of a perfect absorber with that gap, a film's efficiency would be 27.2%.", "Spin–orbit coupling, which is left out, narrows the least direct gap by 0.08 eV, and may move the onsets by as much."]}, "run_times": {"this_property": ["HSE06 single point with band energies (9 atoms, 48 k-points, bands at 3 k-points): 15 s on 16 vCPUs (AMD EPYC).", "r²SCAN+rVV10 single point with independent-particle optics (9 atoms, 108 k-points, 123 bands, k·p interpolation between the k-points): 1.9 min on 4 vCPUs (Intel Xeon).", "r²SCAN+rVV10 single point with independent-particle optics (9 atoms, 108 k-points, 1 k-point for the optics, 21 empty bands): 58 s on 4 vCPUs (Intel Xeon).", "Together these used 16 vCPU-minutes."]}}